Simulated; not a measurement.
{"formula": "AgMoO2(PO4)", "space_group": "P2_1/c", "property": "band gap under pressure", "method": {"name": "r²SCAN, from cells of slightly less and more volume with the shape and atoms relaxed, at 0 K", "program": "dft", "known_error": "In our tests of r²SCAN on nine mostly stiff crystals without moments, the gap's dE/d ln V was on average 1.0 eV from the measured one and its dE/dP 7 meV per GPa, though a soft crystal's error per GPa can be many times that."}, "notes": ["The remaining notes are on the crystal's structure and ground state.", "r²SCAN puts Cu's and Ag's filled d levels too high, so such a compound's gap is typically 0.8 to 1.5 eV too narrow, and can close."], "caution": "Some of these results are doubtful; see the notes after them.", "structure": {"cell": {"a": 6.346, "b": 11.924, "c": 13.408, "beta": 115.66}, "sites": [["Ag", "4e", 0.0829, 0.213, 0.1255], ["Ag", "4e", 0.3725, 0.7019, 0.8587], ["Mo", "4e", 0.1438, 0.1014, 0.8851], ["Mo", "4e", 0.3759, 0.6019, 0.1311], ["P", "4e", 0.1897, 0.1129, 0.4356], ["P", "4e", 0.3663, 0.5414, 0.6233], ["O", "4e", 0.0373, 0.1644, 0.7556], ["O", "4e", 0.0626, 0.5683, 0.1208], ["O", "4e", 0.1072, 0.9613, 0.8581], ["O", "4e", 0.1492, 0.6164, 0.5959], ["O", "4e", 0.1957, 0.2374, 0.4656], ["O", "4e", 0.2741, 0.6752, 0.0078], ["O", "4e", 0.2918, 0.0704, 0.0624], ["O", "4e", 0.2955, 0.096, 0.3526], ["O", "4e", 0.3342, 0.0509, 0.5429], ["O", "4e", 0.444, 0.7037, 0.2316], ["O", "4e", 0.4765, 0.1083, 0.9174], ["O", "4e", 0.4961, 0.5248, 0.7476]], "relaxed_in": "r²SCAN", "starting_structure": "a calculated one from the Materials Project"}, "values": {"gap_slope_with_pressure_meV_per_GPa": null, "gap_slope_with_log_volume_eV": null, "least_direct_gap_slope_with_log_volume_eV": null, "hydrostatic_bulk_modulus_GPa": null}, "ground_state": {"method": "r²SCAN", "program": "dft", "energy_above_hull_meV_per_atom": 0, "band_gap_eV": 2.18, "magnetic_order": "none"}, "notes_on_the_results": {"notes": ["Under pressure the structure rearranges, with atoms moving by up to 0.14 Å, so the numbers that follow may be far off, and don't count as results. With 2% less and more volume (steps of 0.02 in ln V), and the shape and atoms relaxed, the pressure changes by +1.39 and −1.32 GPa, which is a bulk modulus of 67.8 GPa. Each 1% of volume changes a by 0.16%, b by 0.52% and c by 0.25%, and the angles too. The r²SCAN gap changes by −46 meV when squeezed and by +43 meV when stretched, so dE/d ln V is 2.23 eV and dE/dP is −32.8 meV per GPa. The gap stays direct, so the least direct gap has nearly the same slope."]}, "run_times": {"this_property": ["r²SCAN relaxation in a fixed cell, 9 runs (72 atoms, 54 k-points): from 87 s (7 steps) to 4.0 min (9 steps) on 16 vCPUs, summing to 24 min.", "r²SCAN single point with band energies, 3 runs (72 atoms, 12 k-points, bands at 24 k-points): 30 to 42 s each on 16 vCPUs (Intel Xeon), summing to 1.9 min.", "Together these used 6.8 vCPU-hours."]}}